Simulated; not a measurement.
{"formula": "Ni3Rh2Pt4", "space_group": "C2/m", "property": "magnetic ground state among collinear orders", "method": {"name": "r²SCAN", "program": "dft", "known_error": "On metals of V to Ni other than oxides and halides in our tests, it told rightly whether a magnet has a net moment or is an antiferromagnet in 82 of 96, made strong magnets' net moments 14% too large on average, and gave moments to 13 of 22 that have no magnetic order. Its competing phases and elements may have used any of our builds. Put on one zero, their energies agreed within 0.13 meV per atom in nine of ten, but about one magnetic run in fifty ended in another state."}, "notes": ["The moments are spins alone, and a site's is that within a sphere whose radius is about 0.4 of its atom's shortest bond.", "A label such as Ni1 counts that element's sites, in the structure's order.", "The values with spin–orbit coupling rest on a further run, with no atom moved and the spins started along c. All the others leave it out.", "Moments that are too large can reverse the polarisation's sign, as they do in iron.", "In our tests r²SCAN made most magnetic metals' net moments too large, a few by over half. A weak moment can be several times too large, and even a large one may not be real.", "The magnetic orders were compared without spin–orbit coupling, which is strong on Rh, and can change which is lowest."], "caution": "Some of these results are doubtful; see the notes after them.", "values": {"magnetic_order": "ferromagnetic", "kind_of_order_is_decided_in_this_method": true, "net_moment_μB_per_formula_unit": 5.82, "magnetisation_T": 0.55, "site_moments_μB": {"Ni1": 1.03, "Ni2": 0.98, "Rh": 0.88, "Pt1": 0.31, "Pt2": 0.38}, "spin_polarisation_at_fermi_level_percent": -28, "with_spin_orbit": {"sizes_of_spin_moments_μB": {"Ni": 0.97, "Rh": 0.85, "Pt": 0.33}, "net_spin_moment_μB_per_formula_unit": 5.65}, "without_it_on_the_same_k_points": {"sizes_of_spin_moments_μB": {"Ni": 1.0, "Rh": 0.89, "Pt": 0.35}, "net_spin_moment_μB_per_formula_unit": 5.85}, "list_of_orders": [{"order": "parallel spins", "energy_meV_per_magnetic_atom": 0}, {"order": "spins opposed in none of the Ni1–Pt2 pairs at 2.64 Å, none of the Rh–Rh pairs at 2.67 Å, all of the Pt2–Pt2 pairs at 2.70 Å and all of the Ni2–Ni2 pairs at 2.71 Å (0.2 μB on Pt)", "energy_meV_per_magnetic_atom": 43}, {"order": "spins opposed in none of the Ni1–Pt2 pairs at 2.64 Å, all of the Rh–Rh pairs at 2.67 Å, none of the Pt2–Pt2 pairs at 2.70 Å and none of the Ni2–Ni2 pairs at 2.71 Å (0.4 μB on Rh)", "energy_meV_per_magnetic_atom": 45}]}, "structure": {"cell": {"a": 11.465, "b": 3.723, "c": 6.066, "beta": 108.69}, "sites": [["Ni", "2a", 0, 0, 0], ["Ni", "4i", 0.1104, 0, 0.6707], ["Rh", "4i", 0.3337, 0, 0.0025], ["Pt", "4i", 0.2257, 0, 0.3301], ["Pt", "4i", 0.4507, 0, 0.6743]], "relaxed_in": "r²SCAN", "starting_structure": "a calculated one from the Alexandria database"}, "ground_state": {"method": "r²SCAN", "program": "dft", "energy_above_hull_meV_per_atom": 37}, "notes_on_the_results": {"notes": ["By their coarse meshes of k-points, the list's energies can be several meV off.", "The polarisation is averaged over about 0.1 eV, and is negative since it favours the minority spin.", "This is the lowest state found from 37 collinear starts. The list's distances and energies, per Ni or Rh atom, are from rougher runs with fewer k-points, on the structure relaxed from parallel spins. With the two compared states relaxed and with the full k-points, the best other state lies 41 meV per Ni or Rh atom higher. The list leaves out further states, from +56 up."]}}